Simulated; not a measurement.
{"material": "amorphous Y₀.₉B₀.₁O₁.₂₉N₀.₁₄ on 4H-SiC", "family": "amorphous insulators on GaN and silicon carbide", "design": {"channel": "4H-SiC", "host": "Y", "guest": "B", "share": 0.1, "nitrogen": 0.1}, "what": "one cell of amorphous Y₀.₉B₀.₁O₁.₂₉N₀.₁₄", "formula": "Y38B4N6O54", "method": "Quenched from the melt with the learned potential PET-MAD, which also gave the vibrations, and relaxed with its cell in r²SCAN (our DFT code). The gap with vibrations is from one snapshot, so its difference from the gap at rest is noisy. A gap is at Γ. It passes over one filled level for every 20 anions, and up to as many empty ones that are spread over fewer than ten atoms. The optical permittivity is from r²SCAN in VASP.", "check_against_measurements": {"summary": "Barriers for holes were compared with 18 photoemission values from three groups, mostly of simple oxides on GaN. A change of insulator within one group's values was 0.63 eV off, against 1.03 eV for predicting no change, but among the metal oxides alone it was hardly better than predicting no change. Barriers for electrons failed the same check (1.6 eV off, no better than no change), and oxynitrides, the interface's own dipole and the other properties are unchecked.", "properties": {"barrier for holes": {"bar": "missed, with an error in a change of 0.63 eV, where 0.5 was allowed and predicting no change gives 1.03", "least_change_taken_as_resolved": "0.65 eV"}}, "failed": {"barrier for electrons": "an error in a change of 1.63 eV, against a bar of 0.50 and 1.60 for predicting no change"}}, "known_limit": "Against 12 measured cases on GaN and SiC, ten of this method's conduction edges were within about 0.8 eV, as often high as low. MgO's was about 3 eV too low, and that of an oxide of Al and Ti 1.5 eV too high. So a change in the barrier for electrons between insulators was no better than predicting none.", "caveats": ["By our own rule, a cell is partly crystallised if its cations' strongest Bragg peak is over half a perfect crystal's. Glassy ones have 0.15 to 0.4 of it, and some lie between.", "The hybrid's gaps of these glasses can miss those of real films by about 2 eV either way. Silica's is 9.9 eV against a measured 8.9 (Afanas'ev and Stesmans, 2000), and MgO's barriers on GaN are 2.3 eV for holes and 0.1 for electrons, against a measured 1.2 and 2.8 (Supardan and colleagues, 2019)."], "quench_ps": 13.8, "partly_crystallised": false, "density_g_cm3": 4.829, "optical_permittivity_zz": 3.9, "gap_ev": {"r2scan": 3.328, "hse06": 4.181, "dielectric_dependent_pbe0": 4.964, "dielectric_dependent_pbe0_with_vibrations": 4.819}, "cations": {"B": {"anions_around": 2.75, "median_bond_angstrom": 1.398}, "Y": {"anions_around": 6.132, "median_bond_angstrom": 2.296}}, "largest_force_left_ev_angstrom": 0.054, "structure_from_learned_potential": {"lattice_angstrom": [[11.483, 0.0, 0.0], [0.0, 11.483, 0.0], [0.0, 0.0, 11.483]], "sites_fractional": [["B", 0.1079, 0.4192, 0.9265], ["O", 0.1288, 0.6711, 0.5621], ["Y", 0.0597, 0.1254, 0.8696], ["Y", 0.5905, 0.9455, 0.1539], ["Y", 0.4001, 0.4984, 0.1799], ["O", 0.3576, 0.7845, 0.842], ["O", 0.4251, 0.3045, 0.3974], ["Y", 0.2544, 0.2287, 0.073], ["O", 0.8833, 0.162, 0.9346], ["O", 0.0843, 0.0766, 0.4413], ["O", 0.3421, 0.9694, 0.7076], ["Y", 0.5212, 0.8098, 0.7268], ["O", 0.3895, 0.7273, 0.5823], ["O", 0.046, 0.6523, 0.3251], ["O", 0.2826, 0.4913, 0.5222], ["Y", 0.2371, 0.3476, 0.4047], ["Y", 0.5833, 0.2799, 0.1214], ["Y", 0.2514, 0.8534, 0.1906], ["B", 0.5229, 0.3391, 0.4555], ["Y", 0.3131, 0.9751, 0.9031], ["O", 0.4335, 0.9261, 0.2538], ["Y", 0.8431, 0.0402, 0.0962], ["O", 0.2597, 0.1652, 0.892], ["O", 0.1298, 0.6695, 0.8009], ["Y", 0.9274, 0.4991, 0.405], ["O", 0.8947, 0.8047, 0.4842], ["O", 0.053, 0.9042, 0.2405], ["O", 0.0693, 0.3727, 0.4968], ["Y", 0.2137, 0.0722, 0.6032], ["Y", 0.7413, 0.1754, 0.3576], ["O", 0.8095, 0.0847, 0.5008], ["Y", 0.5931, 0.4877, 0.8689], ["Y", 0.7689, 0.5317, 0.1307], ["Y", 0.9645, 0.2015, 0.5316], ["O", 0.8838, 0.8731, 0.031], ["Y", 0.9257, 0.302, 0.0932], ["O", 0.5738, 0.6283, 0.7368], ["Y", 0.7358, 0.905, 0.4588], ["Y", 0.8839, 0.7789, 0.2351], ["O", 0.5701, 0.9324, 0.5765], ["Y", 0.2935, 0.6241, 0.9163], ["O", 0.7512, 0.3514, 0.0478], ["N", 0.4713, 0.5928, 0.0123], ["Y", 0.8938, 0.5098, 0.8279], ["O", 0.9216, 0.6592, 0.0917], ["O", 0.8983, 0.1725, 0.2364], ["N", 0.5633, 0.4566, 0.4775], ["O", 0.1037, 0.9007, 0.62], ["Y", 0.2387, 0.7889, 0.6858], ["Y", 0.069, 0.8729, 0.4357], ["O", 0.1203, 0.9451, 0.8919], ["O", 0.3705, 0.0434, 0.4702], ["N", 0.6346, 0.893, 0.8631], ["Y", 0.7057, 0.2152, 0.8877], ["Y", 0.4925, 0.1019, 0.6156], ["Y", 0.1399, 0.4946, 0.6522], ["O", 0.7477, 0.5694, 0.9382], ["O", 0.4014, 0.3064, 0.154], ["O", 0.0831, 0.3927, 0.8135], ["Y", 0.2364, 0.6327, 0.4013], ["Y", 0.3934, 0.1206, 0.2991], ["O", 0.5307, 0.3137, 0.9368], ["N", 0.7619, 0.9463, 0.2617], ["O", 0.5943, 0.4644, 0.2041], ["O", 0.9285, 0.5423, 0.6359], ["O", 0.9346, 0.4386, 0.2236], ["O", 0.5771, 0.141, 0.2605], ["O", 0.2453, 0.8243, 0.381], ["Y", 0.7525, 0.7655, 0.9408], ["O", 0.7918, 0.6114, 0.3126], ["Y", 0.695, 0.3796, 0.5995], ["B", 0.5489, 0.6656, 0.0623], ["O", 0.8257, 0.3344, 0.4625], ["Y", 0.9661, 0.7299, 0.6481], ["N", 0.1916, 0.7064, 0.0676], ["Y", 0.3722, 0.3086, 0.8033], ["O", 0.2198, 0.2121, 0.2759], ["O", 0.2595, 0.0343, 0.1283], ["O", 0.5298, 0.3828, 0.7117], ["Y", 0.4446, 0.5365, 0.6191], ["O", 0.071, 0.1832, 0.0666], ["O", 0.6783, 0.1097, 0.0523], ["Y", 0.0805, 0.5636, 0.1549], ["O", 0.0591, 0.1588, 0.6846], ["O", 0.6069, 0.7766, 0.4105], ["O", 0.411, 0.6396, 0.3097], ["N", 0.6335, 0.7293, 0.1118], ["Y", 0.0806, 0.0936, 0.2453], ["O", 0.7622, 0.3764, 0.7824], ["O", 0.5701, 0.0938, 0.8044], ["B", 0.5684, 0.9947, 0.8833], ["O", 0.3154, 0.4923, 0.7637], ["O", 0.4876, 0.9996, 0.9767], ["Y", 0.0408, 0.7808, 0.9522], ["O", 0.2233, 0.4816, 0.2694], ["O", 0.0102, 0.4528, 0.9911], ["O", 0.5922, 0.2429, 0.503], ["Y", 0.6004, 0.604, 0.3486], ["O", 0.3351, 0.2164, 0.6451], ["O", 0.2147, 0.4173, 0.9827], ["Y", 0.4376, 0.8536, 0.4374], ["O", 0.8977, 0.7163, 0.8231]]}, "structure_after_r2scan": {"lattice_angstrom": [[11.682, -0.073, -0.145], [-0.073, 11.236, 0.069], [-0.145, 0.069, 11.449]], "sites_fractional": [["B", 0.1026, 0.4219, 0.9302], ["O", 0.1289, 0.6697, 0.5585], ["Y", 0.0548, 0.1271, 0.8688], ["Y", 0.5911, 0.9425, 0.1542], ["Y", 0.4029, 0.4775, 0.2044], ["O", 0.3566, 0.7853, 0.8466], ["O", 0.4289, 0.3278, 0.3767], ["Y", 0.2477, 0.2317, 0.0692], ["O", 0.8814, 0.1633, 0.9321], ["O", 0.0846, 0.0814, 0.4445], ["O", 0.3424, 0.9743, 0.7074], ["Y", 0.5166, 0.8169, 0.73], ["O", 0.3881, 0.7296, 0.5843], ["O", 0.0495, 0.6578, 0.3254], ["O", 0.283, 0.487, 0.5305], ["Y", 0.2429, 0.3289, 0.4285], ["Y", 0.5851, 0.2758, 0.1141], ["Y", 0.2498, 0.855, 0.1905], ["B", 0.5257, 0.3508, 0.4441], ["Y", 0.3092, 0.9764, 0.9088], ["O", 0.4327, 0.9242, 0.2491], ["Y", 0.8429, 0.04, 0.0987], ["O", 0.2554, 0.1691, 0.8865], ["O", 0.1286, 0.6659, 0.7995], ["Y", 0.9312, 0.5018, 0.4087], ["O", 0.8975, 0.8033, 0.485], ["O", 0.0557, 0.9063, 0.2415], ["O", 0.0705, 0.3726, 0.4985], ["Y", 0.2071, 0.0708, 0.6047], ["Y", 0.7414, 0.177, 0.3525], ["O", 0.8042, 0.0886, 0.5036], ["Y", 0.5917, 0.4889, 0.8679], ["Y", 0.7707, 0.5299, 0.1322], ["Y", 0.9624, 0.2021, 0.5294], ["O", 0.8858, 0.8745, 0.0311], ["Y", 0.9253, 0.3027, 0.0925], ["O", 0.5723, 0.6341, 0.7378], ["Y", 0.7398, 0.9049, 0.4608], ["Y", 0.8881, 0.7792, 0.2351], ["O", 0.5662, 0.9384, 0.5754], ["Y", 0.2945, 0.6206, 0.9267], ["O", 0.7523, 0.3486, 0.0461], ["N", 0.4688, 0.583, 0.0237], ["Y", 0.89, 0.5092, 0.8276], ["O", 0.9229, 0.6582, 0.0928], ["O", 0.9006, 0.1747, 0.2406], ["N", 0.5687, 0.467, 0.4762], ["O", 0.1062, 0.8964, 0.6194], ["Y", 0.2419, 0.7852, 0.6876], ["Y", 0.0743, 0.8568, 0.4333], ["O", 0.1186, 0.9455, 0.8898], ["O", 0.3682, 0.0499, 0.4629], ["N", 0.6321, 0.8977, 0.87], ["Y", 0.7049, 0.2124, 0.8838], ["Y", 0.4852, 0.1065, 0.6079], ["Y", 0.1395, 0.4921, 0.6567], ["O", 0.7466, 0.5691, 0.9375], ["O", 0.4052, 0.289, 0.1451], ["O", 0.0807, 0.3886, 0.8181], ["Y", 0.2414, 0.6263, 0.4029], ["Y", 0.3955, 0.1218, 0.2855], ["O", 0.5333, 0.3115, 0.9304], ["N", 0.765, 0.9476, 0.2632], ["O", 0.6011, 0.4538, 0.2094], ["O", 0.9341, 0.5406, 0.6387], ["O", 0.9355, 0.4392, 0.2253], ["O", 0.5789, 0.1354, 0.2568], ["O", 0.249, 0.8231, 0.3805], ["Y", 0.7532, 0.7668, 0.9397], ["O", 0.7968, 0.6142, 0.3138], ["Y", 0.6938, 0.3763, 0.5944], ["B", 0.5483, 0.6585, 0.0691], ["O", 0.825, 0.3375, 0.461], ["Y", 0.9721, 0.7327, 0.6529], ["N", 0.1896, 0.7081, 0.0687], ["Y", 0.3769, 0.3044, 0.7968], ["O", 0.2236, 0.2134, 0.2752], ["O", 0.2638, 0.0353, 0.1175], ["O", 0.5294, 0.377, 0.7042], ["Y", 0.4477, 0.5378, 0.6165], ["O", 0.0672, 0.1824, 0.0677], ["O", 0.6798, 0.1067, 0.0499], ["Y", 0.0826, 0.5608, 0.1589], ["O", 0.0559, 0.1553, 0.6835], ["O", 0.6065, 0.7828, 0.4097], ["O", 0.4144, 0.6354, 0.3182], ["N", 0.6365, 0.7224, 0.1153], ["Y", 0.079, 0.0985, 0.2513], ["O", 0.7568, 0.3776, 0.7796], ["O", 0.5601, 0.0957, 0.8014], ["B", 0.5632, 0.9988, 0.886], ["O", 0.3232, 0.4913, 0.7711], ["O", 0.4848, 0.0017, 0.9774], ["Y", 0.0395, 0.7791, 0.9544], ["O", 0.224, 0.4745, 0.2777], ["O", 0.0059, 0.4567, 0.9902], ["O", 0.5856, 0.2471, 0.4904], ["Y", 0.6075, 0.6116, 0.3412], ["O", 0.3215, 0.2315, 0.6237], ["O", 0.2057, 0.4246, 0.9916], ["Y", 0.4385, 0.855, 0.4355], ["O", 0.8967, 0.7174, 0.823]]}, "run_times": ["r²SCAN and HSE06 on the channel's crystal in our DFT code (8 atoms): 8 s on 16 vCPUs (Intel Xeon).", "melt, quench and vibrations of the glass with PET-MAD, 6 runs (102 atoms): 840 to 2,769 s each on 4 vCPUs (AMD EPYC, Intel Xeon).", "r²SCAN relaxation of the glass in our DFT code, 6 runs (102 atoms): 147 to 374 s each on 16 vCPUs (AMD EPYC, Intel Xeon).", "levels of the glass in our DFT code, once with HSE06 and twice with dielectric-dependent PBE0, 6 runs (102 atoms): 163 to 333 s each on 16 vCPUs (AMD EPYC, Intel Xeon).", "melt and quench of the insulator on the channel with PET-MAD, 10 runs (274 atoms): 671 to 1,818 s each on 16 vCPUs (AMD EPYC, Intel Xeon).", "r²SCAN relaxation of the stack in our DFT code, 10 runs (370 atoms): 213 to 967 s each on 16 vCPUs (AMD EPYC, Intel Xeon)."]}